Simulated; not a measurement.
{"series": "Permittivity and gap: perovskite SrTiO₃ with n times 1 Mg for Ti and 2 La for Sr, in the lowest arrangement found, stress-free", "what_changes": "the share", "about": "These values are gathered from the members' own records, and the series may have further members that aren't given here. A pair of members is compared in the methods that have both. The methods disagree on it if two put it in opposite orders, each by more than any stated margin, and it's otherwise too close to tell if one is within that margin. Signs are counted likewise. A percentage is null where the mean size is within the margin. Agreement between methods doesn't show that they're right.", "quantities": [{"quantity": "1000 over the mean static permittivity", "methods_and_checks": [{"for": ["n = 0"], "about": "DFT in VASP at 0 K, in small ordered cells, from structures that the learned potential PET-MAD proposed. Each functional has its own relaxations. A ferroelectric cell's permittivity is that of one frozen domain. So a dopant or strain that makes it more polar can lower it here, and yet raise it at room temperature, by bringing the Curie point nearer. No such permittivity has a check against measurements. Of the checks against measurements that bear on such cells, r²SCAN+rVV10 passed 2 and missed 2, as the members' records say. Undoped SrTiO₃ is slightly ferroelectric here in r²SCAN+rVV10 and PBEsol, but not in the LDA, so a change that undoes this can raise its permittivity. The real crystal isn't polar even when cold, because of its ions' quantum motion, which is left out here."}, {"for": ["n = 1 in 8 formula units, Sr₆La₂Ti₇MgO₂₄", "n = 1 in 4 formula units, Sr₂La₂Ti₃MgO₁₂"], "about": "DFT in VASP at 0 K, in small ordered cells, from structures that the learned potential PET-MAD proposed. Each functional has its own relaxations. A ferroelectric cell's permittivity is that of one frozen domain. So a dopant or strain that makes it more polar can lower it here, and yet raise it at room temperature, by bringing the Curie point nearer. No such permittivity has a check against measurements. Of the checks against measurements that bear on such cells, r²SCAN+rVV10 passed 2 and missed 3, as the members' records say. It missed the check of changes with doping and alloying. A doped cell is one arrangement in one shape of cell, either of which can decide the sign of a change. Undoped SrTiO₃ is slightly ferroelectric here in r²SCAN+rVV10 and PBEsol, but not in the LDA, so a change that undoes this can raise its permittivity. The real crystal isn't polar even when cold, because of its ions' quantum motion, which is left out here."}], "members": [{"member": "n = 0", "note": "By formal charges, its ions' shifts give a polarisation in µC/cm² of 8.6 in r²SCAN+rVV10, 13.5 in PBEsol and 0 in the LDA. Its own record lists a doubt.", "r²SCAN+rVV10": 1.5, "PBEsol": 3.1, "LDA": 1.5}, {"member": "n = 1 in 8 formula units, Sr₆La₂Ti₇MgO₂₄", "note": "As the cell repeats, its added La and Mg atoms form endless rows of sites under 4 Å apart. By formal charges, its ions' shifts give a polarisation in µC/cm² of 8 in r²SCAN+rVV10, 11.4 in PBEsol and 5.4 in the LDA. Its own record lists a doubt.", "r²SCAN+rVV10": 5.4, "PBEsol": 7.4, "LDA": 5.6}, {"member": "n = 1 in 4 formula units, Sr₂La₂Ti₃MgO₁₂", "note": "As the cell repeats, its added La and Mg atoms form endless sheets of sites under 4 Å apart. By formal charges, its ions' shifts give a polarisation in µC/cm² of 9.1 in r²SCAN+rVV10, 11.5 in PBEsol and 8.7 in the LDA. Its own record lists a doubt.", "r²SCAN+rVV10": 11.0, "PBEsol": 11.1, "LDA": 13.6}], "agreement": {"margin": 0.4, "all methods": {"on_each_member's_sign": {"agree": 3, "disagree": 0}, "on_each_pair's_order": {"agree": 3, "disagree": 0}}, "PBEsol against r²SCAN+rVV10": {"on_each_member's_sign": {"agree": 3, "disagree": 0}, "on_each_pair's_order": {"agree": 3, "disagree": 0}, "mean_difference": 1.23, "mean_absolute_difference_as_percent_of_the_mean_size": 20.7, "mean_absolute_difference_in_changes_between_members_as_percent_of_their_mean_size": 20.0}, "LDA against r²SCAN+rVV10": {"on_each_member's_sign": {"agree": 3, "disagree": 0}, "on_each_pair's_order": {"agree": 3, "disagree": 0}, "mean_difference": 0.933, "mean_absolute_difference_as_percent_of_the_mean_size": 15.6, "mean_absolute_difference_in_changes_between_members_as_percent_of_their_mean_size": 27.4}}}, {"quantity": "the permittivity between fields of ±1 MV/cm along the most polarisable axis", "methods_and_checks": [{"for": ["n = 0"], "about": "DFT in VASP at 0 K, in small ordered cells, from structures that the learned potential PET-MAD proposed. Each functional has its own relaxations. Of the checks against measurements that bear on such cells, r²SCAN+rVV10 passed none and missed 1, as the members' records say."}, {"for": ["n = 1 in 8 formula units, Sr₆La₂Ti₇MgO₂₄", "n = 1 in 4 formula units, Sr₂La₂Ti₃MgO₁₂"], "about": "DFT in VASP at 0 K, in small ordered cells, from structures that the learned potential PET-MAD proposed. Each functional has its own relaxations. Of the checks against measurements that bear on such cells, r²SCAN+rVV10 passed none and missed 1, as the members' records say. A doped cell is one arrangement in one shape of cell, either of which can decide the sign of a change."}], "members": [{"member": "n = 0", "note": "The field switches it in r²SCAN+rVV10 and PBEsol. Its own record lists a doubt.", "r²SCAN+rVV10": 239.0, "PBEsol": 267.0, "LDA": 195.0}, {"member": "n = 1 in 8 formula units, Sr₆La₂Ti₇MgO₂₄", "note": "As the cell repeats, its added La and Mg atoms form endless rows of sites under 4 Å apart. The field switches it in r²SCAN+rVV10 and PBEsol. Its own record lists a doubt.", "r²SCAN+rVV10": 159.0, "PBEsol": 189.0, "LDA": 136.0}, {"member": "n = 1 in 4 formula units, Sr₂La₂Ti₃MgO₁₂", "note": "As the cell repeats, its added La and Mg atoms form endless sheets of sites under 4 Å apart. Its own record lists a doubt.", "r²SCAN+rVV10": 116.0, "PBEsol": 107.0, "LDA": 86.6}], "agreement": {"margin": 5.8, "all methods": {"on_each_member's_sign": {"agree": 3, "disagree": 0}, "on_each_pair's_order": {"agree": 3, "disagree": 0}}, "PBEsol against r²SCAN+rVV10": {"on_each_member's_sign": {"agree": 3, "disagree": 0}, "on_each_pair's_order": {"agree": 3, "disagree": 0}, "mean_difference": 16.3, "mean_absolute_difference_as_percent_of_the_mean_size": 13.0, "mean_absolute_difference_in_changes_between_members_as_percent_of_their_mean_size": 31.7}, "LDA against r²SCAN+rVV10": {"on_each_member's_sign": {"agree": 3, "disagree": 0}, "on_each_pair's_order": {"agree": 3, "disagree": 0}, "mean_difference": -32.1, "mean_absolute_difference_as_percent_of_the_mean_size": 18.8, "mean_absolute_difference_in_changes_between_members_as_percent_of_their_mean_size": 17.1}}}, {"quantity": "the gap, in eV", "methods_and_checks": [{"for": ["n = 0"], "about": "DFT in VASP at 0 K, in small ordered cells, from structures that the learned potential PET-MAD proposed. Each functional has its own relaxations, but for the hybrids and any G₀W₀, which are on the r²SCAN+rVV10 structures. Of the checks against measurements that bear on such cells, HSE06 passed 1 and missed none, as the members' records say."}, {"for": ["n = 1 in 8 formula units, Sr₆La₂Ti₇MgO₂₄", "n = 1 in 4 formula units, Sr₂La₂Ti₃MgO₁₂"], "about": "DFT in VASP at 0 K, in small ordered cells, from structures that the learned potential PET-MAD proposed. Each functional has its own relaxations, but for the hybrids and any G₀W₀, which are on the r²SCAN+rVV10 structures. Of the checks against measurements that bear on such cells, HSE06 passed 1 and missed none, as the members' records say. A doped cell is one arrangement in one shape of cell, either of which can decide the sign of a change."}], "members": [{"member": "n = 0", "note": "Its own record lists a doubt.", "r²SCAN+rVV10": 2.38, "PBEsol": 2.12, "LDA": 1.98, "HSE06": 3.49, "dielectric-dependent hybrid": 3.42}, {"member": "n = 1 in 8 formula units, Sr₆La₂Ti₇MgO₂₄", "note": "As the cell repeats, its added La and Mg atoms form endless rows of sites under 4 Å apart. Its own record lists a doubt.", "r²SCAN+rVV10": 2.51, "PBEsol": 2.21, "LDA": 2.1, "HSE06": 3.64, "dielectric-dependent hybrid": 3.66}, {"member": "n = 1 in 4 formula units, Sr₂La₂Ti₃MgO₁₂", "note": "As the cell repeats, its added La and Mg atoms form endless sheets of sites under 4 Å apart. Its own record lists a doubt.", "r²SCAN+rVV10": 2.5, "PBEsol": 2.2, "LDA": 2.08, "HSE06": 3.65, "dielectric-dependent hybrid": 3.75}], "agreement": {"margin": 0.02, "all methods": {"on_each_member's_sign": {"agree": 3, "disagree": 0}, "on_each_pair's_order": {"agree": 2, "disagree": 0, "too_close_to_tell": 1}}, "PBEsol against r²SCAN+rVV10": {"on_each_member's_sign": {"agree": 3, "disagree": 0}, "on_each_pair's_order": {"agree": 2, "disagree": 0, "too_close_to_tell": 1}, "mean_difference": -0.287, "mean_absolute_difference_as_percent_of_the_mean_size": 11.6, "mean_absolute_difference_in_changes_between_members_as_percent_of_their_mean_size": 30.8}, "LDA against r²SCAN+rVV10": {"on_each_member's_sign": {"agree": 3, "disagree": 0}, "on_each_pair's_order": {"agree": 2, "disagree": 0, "too_close_to_tell": 1}, "mean_difference": -0.41, "mean_absolute_difference_as_percent_of_the_mean_size": 16.6, "mean_absolute_difference_in_changes_between_members_as_percent_of_their_mean_size": 15.4}, "HSE06 against r²SCAN+rVV10": {"on_each_member's_sign": {"agree": 3, "disagree": 0}, "on_each_pair's_order": {"agree": 2, "disagree": 0, "too_close_to_tell": 1}, "mean_difference": 1.13, "mean_absolute_difference_as_percent_of_the_mean_size": 45.9, "mean_absolute_difference_in_changes_between_members_as_percent_of_their_mean_size": 30.8}, "dielectric-dependent hybrid against r²SCAN+rVV10": {"on_each_member's_sign": {"agree": 3, "disagree": 0}, "on_each_pair's_order": {"agree": 2, "disagree": 0, "too_close_to_tell": 1}, "mean_difference": 1.15, "mean_absolute_difference_as_percent_of_the_mean_size": 46.5, "mean_absolute_difference_in_changes_between_members_as_percent_of_their_mean_size": 161.5}}}]}